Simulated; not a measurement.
{"formula": "Sc8GaSn2", "space_group": "C2/m", "property": "relaxed structure and formation energy", "method": {"name": "r²SCAN", "program": "dft", "known_error": "On alloys and other crystals with few anions or none in our tests, it missed measured formation enthalpies by 0.05 eV per atom and volumes by 1.5% on average. Its competing phases and elements may have used any of our builds. Put on one zero, their energies agreed within 0.13 meV per atom in nine of ten, but about one magnetic run in fifty ended in another state."}, "notes": ["A learned potential took the relaxation's first steps, and DFT finished it. No distortion of lower symmetry was looked for, except any that an order of spins or orbitals brings, so the crystal may be unstable against one.", "The values with spin–orbit coupling rest on a further run, with no atom moved and the spins started along c. All the others leave it out.", "The hull is built from a list of measured and predicted phases of these elements, in the same method. Most of those were relaxed by a learned potential and then loosely by DFT, which in a few left the potential's cell as it was.", "In our tests the cohesive energies of 22 transition metals missed by 0.4 eV per atom on average, and a compound carries its elements' errors in proportion.", "The states at the Fermi level are averaged over about 0.1 eV.", "A label such as Sc1 counts that element's sites, in the structure's order.", "The formation energy is relative to hcp Sc (ferromagnetic in r²SCAN, unlike the real metal; the moments lower that metal by about 40 meV per Sc atom), α-Ga and grey Sn.", "Our list of phases has no other structure of this formula, so none was compared.", "r²SCAN puts grey tin, the reference for Sn, about 0.1 eV per atom too far below white tin, the metal (against the real difference in Mehl et al., arXiv:2010.07168). So a metal's formation energy can be about 0.1 eV too high for each Sn atom, as our fit to measured intermetallics also finds, with a wide scatter. That changes its energy above the hull only where elemental Sn is a competing phase."], "caution": "Some of these results are doubtful; see the notes after them.", "values": {"formation_energy_eV_per_atom": -0.404, "energy_above_hull_meV_per_atom": 115, "cohesive_energy_eV_per_atom": 4.18, "band_gap_eV": 0.0, "states_at_fermi_level_per_eV_per_atom": 0.86, "unenhanced_sommerfeld_coefficient_mJ_per_K2_per_mol_of_atoms": 2.04, "density_g_per_cm3": 4.33, "volume_Å3_per_atom": 23.23, "magnetic_order": "ferromagnetic", "kind_of_order_is_decided_in_this_method": false, "net_moment_μB_per_formula_unit": 1.98, "formation_energy_with_spin_orbit_eV_per_atom": -0.405, "band_gap_with_spin_orbit_eV": 0.0, "states_at_fermi_level_with_spin_orbit_per_eV_per_atom": 0.87, "dimensions_of_bonding": 3, "is_polar": false, "nearest_neighbours_Å": {"Sc–Ga": 2.73, "Sc–Sn": 2.92}, "neighbours": {"Sc1": "1 Ga at 2.89 Å, 2 Sn at 3.12 Å and 10 Sc at 3.17 to 3.65 Å", "Sc2": "1 Ga at 2.73 Å, 3 Sn (2 at 2.97 and 1 at 3.04 Å) and 7 Sc at 3.11 to 3.47 Å", "Sc3": "4 Sn (1 at 2.96, 2 at 3.11 and 1 at 3.41 Å) and 8 Sc at 3.11 to 3.65 Å", "Sc4": "2 Ga at 2.82 Å, 1 Sn at 2.92 Å and 8 Sc at 3.03 to 3.51 Å", "Ga": "8 Sc (2 at 2.73, 4 at 2.82 and 2 at 2.89 Å) [cube]", "Sn": "10 Sc at 2.92 to 3.41 Å"}, "lowest_mixture_of_other_formulas": [{"formula": "Sc3Sn", "space_group": "P6_3/mmc", "share_of_atoms": 0.727, "formation_energy_eV_per_atom": -0.509, "structure_is_from": "the Materials Project"}, {"formula": "Sc2Ga", "space_group": "P6_3/mmc", "share_of_atoms": 0.273, "formation_energy_eV_per_atom": -0.543, "structure_is_by_analogy": true}], "energy_above_that_mixture_meV_per_atom": 115}, "structure": {"cell": {"a": 18.086, "b": 4.751, "c": 6.188, "beta": 106.07}, "sites": [["Sc", "4i", 0.089, 0, 0.4668], ["Sc", "4i", 0.1518, 0, 0.0069], ["Sc", "4i", 0.2792, 0, 0.6775], ["Sc", "4i", 0.4817, 0, 0.2243], ["Ga", "2a", 0, 0, 0], ["Sn", "4i", 0.3227, 0, 0.2503]], "relaxed_in": "r²SCAN", "before_relaxation": {"source": "a calculated one from the Alexandria database", "space_group": "C2/m", "cell": {"a": 17.999, "b": 4.778, "c": 6.187, "beta": 106.05}, "sites": [["Sc", "4i", 0.0896, 0, 0.4679], ["Sc", "4i", 0.1518, 0, 0.0007], ["Sc", "4i", 0.2808, 0, 0.684], ["Sc", "4i", 0.4829, 0, 0.226], ["Ga", "2a", 0, 0, 0], ["Sn", "4i", 0.3224, 0, 0.2519]]}}, "notes_on_the_results": {"notes": ["Another state ties with parallel spins, which are shown by convention.", "The magnetic order is undecided, since the lowest states are too close to rank with confidence. DFT often gives a metal weak moments that the real one lacks, so this one's may not be real."]}, "run_times": {"relaxation_and_ground_state": ["The learned potential PET-MAD, first guess at the structure, which DFT may not use (11 atoms): 14 s on 4 vCPUs (AMD EPYC).", "r²SCAN single point, 2 runs (11 atoms): 21 s (36 k-points, spin-polarised) and 21 s (200 k-points, light settings) on 4 vCPUs.", "r²SCAN single point, 20 runs (spin-polarised): from 15 s (11 atoms, 240 k-points, light settings) to 13 min (44 atoms, 144 k-points) on 16 vCPUs, summing to 44 min.", "r²SCAN relaxation, 2 runs (spin-polarised): 31 s (11 atoms, 144 k-points, 6 steps) and 6.5 min (44 atoms, 48 k-points, 5 steps) on 16 vCPUs (AMD EPYC).", "r²SCAN single point with band energies (11 atoms, 576 k-points, bands at 282 k-points, spin-polarised): 61 s on 16 vCPUs (AMD EPYC).", "r²SCAN single point with density of states (11 atoms, 72 k-points, 576-point k-mesh for the density of states, spin-polarised): 16 s on 16 vCPUs (AMD EPYC).", "r²SCAN+SOC single point with density of states (11 atoms, 72 k-points, 576-point k-mesh for the density of states): 83 s on 16 vCPUs (AMD EPYC).", "Together these used 14 vCPU-hours."]}}